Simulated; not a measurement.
{"formula": "Cs2PdI2Cl4", "space_group": "I4/mmm", "property": "effective masses", "method": {"name": "r²SCAN+rVV10 without spin–orbit coupling or phonons, as the bare bands' conductivity masses, averaged over each edge's carriers at 300 K", "program": "The DFT code and BoltzTraP2 26.3.1", "known_error": "In our tests against HSE06 with spin–orbit coupling, r²SCAN's mean masses were 8% off for the electrons of 12 semiconductors and 13% off for the holes of nine, which were mostly too light."}, "notes": ["A carrier's mass is the harmonic mean over directions.", "The distance to the next band is the least at one k-point, among the states within 0.1 eV of the edge.", "Spin–orbit coupling on its heavy atoms can change the masses markedly.", "Spin–orbit coupling splits a degenerate valence top, and can make the holes' density-of-states mass lighter.", "Coordinates of k are in the reciprocal axes of the conventional cell.", "The remaining notes are on the crystal's structure and ground state.", "With spin–orbit coupling a gap in r²SCAN+rVV10 is usually too narrow, so it needn't be nearer the real one than the gap without."], "caution": "The crystal's structure or ground state is in some doubt; see the notes after the results.", "values": {"electron_mass_mₑ": 0.21, "electron_masses_by_direction_mₑ": {"in the ab plane": 2.5, "along c": 0.074}, "electron_density_of_states_mass_mₑ": 0.68, "effective_density_of_conduction_states_at_300_K_per_cm3": 1.4e+19, "conduction_bottom_at": "zone-boundary point k = (0, 0, 1)", "distance_to_the_next_conduction_band_eV": 0.74, "hole_mass_mₑ": 1.4, "hole_masses_by_direction_mₑ": {"in the ab plane": 1.6, "along c": 1.1}, "hole_density_of_states_mass_mₑ": 4.8, "effective_density_of_valence_states_at_300_K_per_cm3": 2.6e+20, "valence_top_at": "Γ", "distance_to_the_next_valence_band_eV": 0.0}, "structure": {"cell": {"a": 8.082, "c": 8.817}, "sites": [["Cs", "4d", 0, 0.5, 0.25], ["Pd", "2a", 0, 0, 0], ["I", "4e", 0, 0, 0.3391], ["Cl", "8h", 0.2026, 0.2026, 0]], "relaxed_in": "r²SCAN+rVV10", "starting_structure": "a measured one from the Crystallography Open Database"}, "ground_state": {"method": "r²SCAN+rVV10", "program": "dft", "energy_above_hull_meV_per_atom": 0, "magnetic_order": "none"}, "notes_on_the_results": {"notes": ["Two bands meet at the valence top.", "The remaining notes are on the crystal's structure and ground state.", "In our tests on compounds of Rh, Ir, Pd, Pt or Au with oxygen or a halogen, so narrow a gap in r²SCAN+rVV10 was typically 45 to 65% narrower than HSE06's, which may itself be too wide."]}, "run_times": {"this_property": ["r²SCAN+rVV10 single point with band energies (9 atoms, 5×5×5 k-mesh, bands at 27 k-points): 12 s on 4 vCPUs (AMD EPYC).", "r²SCAN+rVV10 single point with band energies, 5 runs (9 atoms, 5×5×5 k-mesh): from 10 s (bands at 153 k-points) to 11 s (bands at 320 k-points) on 16 vCPUs (AMD EPYC), summing to 51 s.", "BoltzTraP2, band interpolation and Boltzmann transport (9 atoms, 4 bands, 643 irreducible k-points): 12 s on 4 vCPUs (AMD EPYC).", "Together these used 15 vCPU-minutes."]}}